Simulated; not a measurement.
{"formula": "(H3O)LiSO4", "space_group": "Pna2_1", "property": "relaxed structure and formation energy", "method": {"name": "r²SCAN", "program": "dft", "known_error": "On oxides and halides in our tests, it missed measured formation enthalpies by 0.07 eV per atom and volumes by 1% on average. Its competing phases and elements may have used one too. Put on one zero, their energies agreed within 0.13 meV per atom in nine of ten, but about one magnetic run in fifty ended in another state."}, "notes": ["A learned potential took the relaxation's first steps, and DFT finished it. No distortion of lower symmetry was looked for, except any that an order of spins or orbitals brings, so the crystal may be unstable against one.", "The hull is built from a list of measured and predicted phases of these elements, in the same method. Most of those were relaxed by a learned potential and then loosely by DFT, which in a few left the potential's cell as it was.", "The formation energy leaves out zero-point energy, which matters with so much hydrogen.", "A label such as H1 counts that element's sites, in the structure's order.", "The formation energy is relative to bcc Li, H₂ molecules, orthorhombic S₈ and O₂ molecules.", "The gap in r²SCAN is typically 20 to 30% too narrow, by our tests."], "structure": {"cell": {"a": 8.425, "b": 8.345, "c": 5.622}, "sites": [["Li", "4a", 0.1989, 0.0825, 0], ["H", "4a", 0.01, 0.1793, 0.4846], ["H", "4a", 0.0926, 0.6471, 0.923], ["H", "4a", 0.1003, 0.3388, 0.3594], ["S", "4a", 0.1891, 0.9361, 0.5024], ["O", "4a", 0.0133, 0.2995, 0.4678], ["O", "4a", 0.0221, 0.9887, 0.5301], ["O", "4a", 0.1984, 0.7753, 0.4032], ["O", "4a", 0.2319, 0.554, 0.8396], ["O", "4a", 0.2322, 0.4427, 0.2392]], "relaxed_in": "r²SCAN", "before_relaxation": {"source": "a calculated one from the Materials Cloud three-dimensional crystals database, as copied in the data set Massive Atomic Diversity", "space_group": "Pna2_1", "cell": {"a": 8.452, "b": 8.294, "c": 5.699}, "sites": [["Li", "4a", 0.1982, 0.0821, 0], ["H", "4a", 0.0135, 0.1819, 0.4771], ["H", "4a", 0.0925, 0.6406, 0.9109], ["H", "4a", 0.1041, 0.3469, 0.3477], ["S", "4a", 0.1868, 0.9386, 0.5017], ["O", "4a", 0.0155, 0.3052, 0.4552], ["O", "4a", 0.021, 0.9986, 0.5272], ["O", "4a", 0.1903, 0.7736, 0.4114], ["O", "4a", 0.2311, 0.552, 0.8346], ["O", "4a", 0.2336, 0.4479, 0.2359]]}}, "values": {"formation_energy_eV_per_atom": -1.453, "energy_above_hull_meV_per_atom": 10, "cohesive_energy_eV_per_atom": 4.03, "band_gap_eV": 6.46, "gap_is_direct": true, "least_direct_gap_eV": 6.46, "density_g_per_cm3": 2.05, "volume_Å3_per_atom": 9.88, "magnetic_order": "none", "dimensions_of_bonding": 3, "is_polar": true, "nearest_neighbours_Å": {"H–O": 1.01, "S–O": 1.46, "Li–O": 1.91}, "neighbours": {"Li": "4 O (1 at 1.91, 2 at 1.96 and 1 at 2.01 Å) [LiO₄, with angles of 99 to 135°]", "H1 and H3": "1 O at 1.01 Å, facing 1 O at 1.56 to 1.61 Å (O–H···O 163 to 174°)", "H2": "1 O at 1.03 Å, facing 1 O at 1.48 Å (O–H···O 172°)", "S": "4 O at 1.46 to 1.50 Å", "O1": "3 H (2 at 1.01 and 1 at 1.03 Å)", "O2, O3 and O5": "1 S at 1.46 to 1.49 Å and 1 Li at 1.91 to 1.96 Å", "O4": "1 H at 1.48 Å (bonded to another atom), 1 S at 1.50 Å and 1 Li at 2.01 Å"}, "lowest_mixture_of_other_formulas": [{"formula": "Li2SO4", "space_group": "P2_1/c", "share_of_atoms": 0.35, "formation_energy_eV_per_atom": -2.043, "structure_is_from": "the Materials Project"}, {"formula": "(H3O)HSO4", "space_group": "P2_1/c", "share_of_atoms": 0.333, "formation_energy_eV_per_atom": -1.178, "structure_is_from": "the Materials Project"}, {"formula": "(H5O2)2(SO4)", "space_group": "P-42_1c", "share_of_atoms": 0.317, "formation_energy_eV_per_atom": -1.125, "structure_is_from": "the Materials Project"}], "energy_above_that_mixture_meV_per_atom": 10}, "notes_on_the_results": {"notes": ["Through its 4 O, Li shares corners with 4 S. Through its 4 O, S shares corners with 4 Li.", "No other structure of this formula was found to lie lower.", "No moments survive from a start with parallel spins.", "The band gap is direct, at Γ."]}, "run_times": {"relaxation_and_ground_state": ["The learned potential PET-MAD, first guess at the structure, which DFT may not use (40 atoms): 21 s on 4 vCPUs (AMD EPYC).", "r²SCAN single point (40 atoms, 24 k-points, spin-polarised): 33 s on 4 vCPUs (AMD EPYC).", "r²SCAN relaxation, 2 runs (40 atoms): 19 s (120 k-points, 2 steps) and 22 s (24 k-points, 8 steps) on 16 vCPUs (AMD EPYC).", "r²SCAN single point with band energies (40 atoms, 24 k-points, bands at 35 k-points): 14 s on 16 vCPUs (AMD EPYC).", "r²SCAN single point with band energies (40 atoms, 24 k-points, bands at 4 k-points): 17 s on 4 vCPUs (AMD EPYC).", "Together these used 19 vCPU-minutes."]}}